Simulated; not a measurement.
{"formula": "Mg2B2O5", "space_group": "P2_1/c", "property": "effective masses", "method": {"name": "r²SCAN without spin–orbit coupling or phonons, as the bare bands' conductivity masses, averaged over each edge's carriers at 300 K", "program": "The DFT code and BoltzTraP2 26.3.1", "known_error": "We have no test on bands as narrow as its holes', whose masses depend strongly on the functional, and whose real carriers often hop as small polarons, while in our tests the electrons' masses of 12 semiconductors were 8% off HSE06's."}, "notes": ["A carrier's mass is the harmonic mean over directions.", "The distance to the next band is the least at one k-point, among the states within 0.1 eV of the edge.", "Coordinates of k are in the reciprocal axes of the conventional cell.", "The remaining notes are on the crystal's structure and ground state.", "The gap in r²SCAN is typically 20 to 30% too narrow, by our tests."], "values": {"electron_mass_mₑ": 0.49, "electron_masses_by_direction_mₑ": {"along b": 0.39, "at 11° from [10−1]": 0.52, "at 7° from [101]": 0.6}, "electron_density_of_states_mass_mₑ": 0.49, "effective_density_of_conduction_states_at_300_K_per_cm3": 8.6e+18, "conduction_bottom_at": "Γ", "distance_to_the_next_conduction_band_eV": 0.9, "hole_mass_mₑ": 18, "hole_masses_by_direction_mₑ": {"at 11° from the normal to the bc plane": 12, "at 11° from c": 21, "along b": 34}, "hole_density_of_states_mass_mₑ": 22, "effective_density_of_valence_states_at_300_K_per_cm3": 2.6e+21, "valence_top_at": "near k = (0.4, 0.15, 0.32)", "distance_to_the_next_valence_band_eV": 0.0}, "structure": {"cell": {"a": 9.197, "b": 3.109, "c": 12.393, "beta": 104.95}, "sites": [["Mg", "4e", 0.1025, 0.2557, 0.4372], ["Mg", "4e", 0.352, 0.7316, 0.3549], ["B", "4e", 0.1682, 0.1624, 0.6902], ["B", "4e", 0.3572, 0.6886, 0.091], ["O", "4e", 0.0549, 0.2535, 0.0978], ["O", "4e", 0.178, 0.2328, 0.2978], ["O", "4e", 0.2587, 0.7543, 0.4887], ["O", "4e", 0.2977, -0.072, 0.6814], ["O", "4e", 0.4932, 0.232, 0.3875]], "relaxed_in": "r²SCAN", "starting_structure": "a measured one from the Crystallography Open Database"}, "ground_state": {"method": "r²SCAN", "program": "dft", "energy_above_hull_meV_per_atom": 0, "magnetic_order": "none"}, "run_times": {"this_property": ["r²SCAN single point with band energies, 6 runs (36 atoms, 30 k-points): from 11 s (bands at 50 k-points) to 48 s (bands at 320 k-points) on 16 vCPUs, summing to 2.8 min.", "r²SCAN single point with band energies (36 atoms, 30 k-points, bands at 1 k-point): 18 s on 4 vCPUs (AMD EPYC).", "BoltzTraP2, band interpolation and Boltzmann transport (36 atoms, 9 bands, 602 irreducible k-points): 23 s on 4 vCPUs (AMD EPYC).", "Together these used 48 vCPU-minutes."]}}